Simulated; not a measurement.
{"formula": "Ba2NiAu", "space_group": "Amm2", "property": "electric field gradients and quadrupole couplings", "method": {"name": "r²SCAN", "program": "our DFT code", "known_error": "These runs use's own PAW data, which differ from the ground state's."}, "notes": ["The gradients are for atoms at rest. Vzz is the tensor's principal value of largest size. A coupling is the size of eQVzz/h, for the isotope's tabulated quadrupole moment Q (Stone, IAEA, INDC(NDS)-0833, 2021). A site's number counts its element's sites in the structure's order.", "Spin–orbit coupling is left out, which can move the gradients at and beside Au. In our tests it moved some heavy elements' by next to nothing, and Bi's in Bi₂Se₃ by over half."], "caution": "Some of these results are doubtful; see the notes after them.", "values": {"sites": {"Ba1": {"Vzz_1e21_V_per_m2": -5.49, "asymmetry": 0.82, "isotope": "137Ba", "quadrupole_coupling_size_MHz": 31.3, "highest_NQR_line_MHz": 17.4}, "Ba2": {"Vzz_1e21_V_per_m2": -3.94, "asymmetry": 0.82, "isotope": "137Ba", "quadrupole_coupling_size_MHz": 22.5, "highest_NQR_line_MHz": 12.4}, "Ni": {"Vzz_1e21_V_per_m2": 3.01, "asymmetry": 0.46, "isotope": "61Ni", "quadrupole_coupling_size_MHz": 11.8, "highest_NQR_line_MHz": 6.1}, "Au": {"Vzz_1e21_V_per_m2": 20.4, "asymmetry": 0.88, "Vzz_axis": "along b", "isotope": "197Au", "quadrupole_coupling_size_MHz": 270, "highest_NQR_line_MHz": 152}}}, "structure": {"cell": {"a": 4.614, "b": 4.573, "c": 11.992}, "sites": [["Ba", "2a", 0, 0, 0], ["Ba", "2b", 0.5, 0, 0.2779], ["Ni", "2a", 0, 0, 0.685], ["Au", "2b", 0.5, 0, 0.5786]], "relaxed_in": "r²SCAN", "starting_structure": "a calculated one from the Alexandria database"}, "ground_state": {"method": "r²SCAN", "program": "our DFT code", "energy_above_hull_meV_per_atom": 113, "magnetic_order": "none"}, "notes_on_the_results": {"notes": ["By Löwdin's projections in our DFT code, Au's d orbitals hold 9.68 electrons, and dxy + dx²−y² − (dxz + dyz)/2 − dz² is 0.00, with z along the axis of Vzz. These counts move charge from anions to cations, so they compare only between sites with like neighbours, and to about 0.03 electron. A positive imbalance makes Vzz more positive, but uneven p orbitals, which aren't counted, often outweigh it.", "The gradient at Au is less sure than the known error says. Those of linear gold(I) were 11 to 38% too small, and those of square-planar gold(III) up to 1.9 mm/s off, most of all where the measured one is near zero.", "The gradient at Ni is less sure than the known error says. In our repeats of gradients over 0.3 × 10²¹ V/m² that passed our other checks, our DFT code's and VASP's sizes differed by over a quarter at 17 of 48 sites of Ni, against 4% of the sites of most other elements.", "At Ba1, Ba2 and Ni, a coarser mesh of k-points may change the gradient by up to a quarter, or by 0.04 × 10²¹ V/m² where it is small.", "Where the asymmetry is near 1, Vzz's sign and axis say little."]}, "run_times": {"this_property": ["Our DFT code, r²SCAN single point with electric field gradients (4 atoms, 8,400 k-points): 1.9 min on 16 vCPUs (Intel Xeon).", "Our DFT code, r²SCAN single point with electric field gradients on a coarser k-mesh as a check (4 atoms, 3,240 k-points): 2.9 min on 4 vCPUs (Intel Xeon).", "Our DFT code, r²SCAN single point (4 atoms, 1,600 k-points): 45 s on 4 vCPUs (AMD EPYC).", "Together these used 44 vCPU-minutes."]}}